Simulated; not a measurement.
{"formula": "Bi3Se4Br", "space_group": "C2/m", "property": "relaxed structure and formation energy", "method": {"name": "r²SCAN+rVV10", "program": "dft", "known_error": "On compounds with a large volume per atom in our tests, it missed measured formation enthalpies by 0.06 eV per atom and volumes by 1.7% on average. Its competing phases and elements may have used any of our builds. Put on one zero, their energies agreed within 0.13 meV per atom in nine of ten, but about one magnetic run in fifty ended in another state."}, "notes": ["A learned potential took the relaxation's first steps, and DFT finished it. No distortion of lower symmetry was looked for, except any that an order of spins or orbitals brings, so the crystal may be unstable against one.", "The values with spin–orbit coupling rest on a further run, with no atom moved. All the others leave it out. In our tests on four compounds of Pb, formation energies lay 0.12 eV per atom below measured enthalpies on average without the coupling, and 0.03 below with it.", "The hull is built from a list of measured and predicted phases of these elements, in the same method. Most of those were relaxed by a learned potential and then loosely by DFT, which in a few left the potential's cell as it was.", "Without spin–orbit coupling, which lowers free atoms of Tl, Pb, Bi and Po, the cohesive energy is too high.", "A label such as Bi1 counts that element's sites, in the structure's order.", "The formation energy is relative to rhombohedral Bi, trigonal Se and solid Br₂.", "Our list of phases has no other structure of this formula, so none was compared.", "Without spin–orbit coupling, the gap in r²SCAN+rVV10 of a compound of Pb, Bi or Po can be far wider than the real one, as it is in PbTe and Bi₂Te₃.", "With spin–orbit coupling a gap in r²SCAN+rVV10 is usually too narrow, so it needn't be nearer the real one than the gap without."], "values": {"formation_energy_eV_per_atom": -0.507, "energy_above_hull_meV_per_atom": 4, "cohesive_energy_eV_per_atom": 3.0, "band_gap_eV": 1.29, "gap_is_direct": false, "least_direct_gap_eV": 1.32, "density_g_per_cm3": 7.37, "volume_Å3_per_atom": 28.79, "magnetic_order": "none", "formation_energy_with_spin_orbit_eV_per_atom": -0.416, "band_gap_with_spin_orbit_eV": 0.77, "least_direct_gap_with_spin_orbit_eV": 0.81, "dimensions_of_bonding": 3, "is_polar": false, "nearest_neighbours_Å": {"Bi–Se": 2.72, "Bi–Br": 3.27}, "neighbours": {"Bi1": "3 Se (1 at 2.75 and 2 at 2.76 Å) and 4 Br (2 at 3.27 and 2 at 3.57 Å)", "Bi2": "5 Se (1 at 2.72, 2 at 2.83 and 2 at 3.12 Å) and 2 Br at 3.49 Å", "Bi3": "6 Se at 2.77 to 3.32 Å [2 more Se at 3.70 Å]", "Se1 and Se4": "3 Bi at 2.75 to 2.83 Å", "Se2": "5 Bi (1 at 2.72, 2 at 3.12 and 2 at 3.14 Å)", "Se3": "3 Bi (2 at 2.76 and 1 at 3.32 Å, the nearest two 95° apart)", "Br": "6 Bi (2 at 3.27, 2 at 3.49 and 2 at 3.57 Å)"}, "lowest_mixture_of_other_formulas": [{"formula": "Bi2Se3", "space_group": "R-3m", "share_of_atoms": 0.625, "formation_energy_eV_per_atom": -0.439, "structure_is_from": "the Materials Project"}, {"formula": "BiSeBr", "space_group": "Pnma", "share_of_atoms": 0.375, "formation_energy_eV_per_atom": -0.633, "structure_is_from": "the Materials Project"}], "energy_above_that_mixture_meV_per_atom": 4}, "structure": {"cell": {"a": 20.664, "b": 4.077, "c": 12.048, "beta": 114.8}, "sites": [["Bi", "4i", 0.09, 0, 0.4664], ["Bi", "4i", 0.1489, 0, 0.9116], ["Bi", "4i", 0.3271, 0, 0.7624], ["Se", "4i", 0.0755, 0, 0.2284], ["Se", "4i", 0.2538, 0, 0.1424], ["Se", "4i", 0.3111, 0, 0.4765], ["Se", "4i", 0.4168, 0, 0.0095], ["Br", "4i", 0.4558, 0, 0.3337]], "relaxed_in": "r²SCAN+rVV10", "before_relaxation": {"source": "a calculated one from the Materials Project", "space_group": "C2/m", "cell": {"a": 21.147, "b": 4.125, "c": 12.203, "beta": 113.96}, "sites": [["Bi", "4i", 0.0891, 0, 0.4627], ["Bi", "4i", 0.1516, 0, 0.9146], ["Bi", "4i", 0.3273, 0, 0.7627], ["Se", "4i", 0.077, 0, 0.227], ["Se", "4i", 0.2535, 0, 0.1426], ["Se", "4i", 0.3135, 0, 0.4816], ["Se", "4i", 0.4144, 0, 0.008], ["Br", "4i", 0.4567, 0, 0.3346]]}}, "notes_on_the_results": {"notes": ["Through its 3 Se and 4 Br, Bi1 shares faces with 3 Bi, edges with 6 Bi, and corners with 4 Bi. Through its 5 Se and 2 Br, Bi2 shares faces with 2 Bi, edges with 7 Bi, and corners with 6 Bi. Through its 6 Se, Bi3 shares edges with 7 Bi, and corners with 2 Bi (Bi–Se–Bi 171°).", "The strongest bonds, judged by their lengths, form a three-dimensional network, which would be layers without the Bi–Se bonds of 3.12 Å or more.", "The relaxed crystal is itself among the listed phases, one from the Materials Project, and the Materials Project or the COD lists a sample in its space group.", "No moments survive from a start with parallel spins.", "The band gap is indirect, from a point near k = (0.5, 0, 0.11) to a point near k = (0.33, 0, 0). At their nearest, the two edges' k-points lie 0.10 Å⁻¹ apart. The least direct gap lies at a point near k = (0.42, 0, 0.02). Here k is in the reciprocal axes of the conventional cell."]}, "run_times": {"relaxation_and_ground_state": ["r²SCAN+rVV10 single point, 2 runs (16 atoms): 13 s (15 k-points) and 25 s (24 k-points, spin-polarised) on 4 vCPUs.", "r²SCAN+rVV10 relaxation (16 atoms, 24 k-points, 10 steps): 54 s on 4 vCPUs (Intel Xeon 6975P-C).", "r²SCAN+rVV10 relaxation (16 atoms, 90 k-points, 5 steps): 25 s on 16 vCPUs (AMD EPYC).", "r²SCAN+rVV10 single point with band energies (16 atoms, 24 k-points, bands at 64 k-points): 16 s on 16 vCPUs (AMD EPYC).", "r²SCAN+rVV10 single point with band energies, 2 runs (16 atoms, 24 k-points): 11 s (bands at 13 k-points) and 16 s (bands at 11 k-points) on 4 vCPUs.", "r²SCAN+rVV10+SOC single point with band energies, 2 runs (16 atoms, 15 k-points): 20 s (bands at 11 k-points) and 41 s (with a search for the band edges over many further k-points) on 16 vCPUs (AMD EPYC).", "Together these used 35 vCPU-minutes."]}}